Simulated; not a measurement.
{"material": "amorphous Al₄₁Hf₂₀Te₃₉ oxide", "family": "optical oxide films and glasses", "design": {"base": "Al", "second": "Te", "second_percent": 39, "third": "Hf", "third_percent": 20, "fourth": null, "fourth_percent": 0}, "nominal_atomic_percent": {"Al": 14.67, "Hf": 7.16, "O": 64.22, "Te": 13.95}, "method": "One cell of this glass, which learned potentials quenched from the melt and DFT then relaxed. One cell's values scatter about the glass's. Springs kept the hot anions from pairing. So fast a quench leaves more disorder than a real glass has, and the composition may really crystallise or unmix. VASP then calculated the cells in r²SCAN+rVV10 at one k-point, without spin. A cell counts as relaxed if no force is over 0.15 eV/Å. A learned potential proposes how the ions follow a strain or a field, and directions in which it slides are pinned. That can leave one cell's modulus a fifth too high. The moduli are Voigt's averages, an upper bound. Neighbours are counted within 1.32 times the cation's usual distance to its three nearest anions, and their means are over the cations. The mean bond length averages each kind of bond's median. The formation energy is from the elements' crystals and molecules, whose runs had their own cutoff and k-meshes, with no correction. The electrons' responses are plain r²SCAN's. The spectrum is of independent electrons on a finer mesh, with the empty bands raised by HSE06's shift. Tauc's line is fitted where α is 30,000 to 200,000 per cm, and no gap is given where it ends well below the cells' lowest transitions. The index is at 633 nm, from ε∞ in a finite field, with that spectrum's dispersion.", "check_against_measurements": {"summary": "Against measurements on dense films and bulk glasses of oxides and oxynitrides, this method's mean error, and its root-mean-square error in a change, were: density 1% low and 5% (45 cases); Young's modulus 18% low and 21% (29 cases); index 1% high and 3% (34 cases); dielectric constant κ 3% low and 37% (76 cases); Tauc gap 13% low and 23% (31 cases, and 1 with no value). Over amorphous materials of all sorts, they were 1% high and 2% for 50 bond lengths, and 1% high and 13% for 53 coordination numbers. No formation energy or thermal conductivity was compared.", "properties": {"density": {"bar": "met", "least_change_taken_as_resolved": "12%"}, "Young's modulus": {"bar": "missed, with an error in a change of 21% (23% among films), against a bar of 11% and 64% for predicting no change", "least_change_taken_as_resolved": "26%"}, "refractive index": {"bar": "missed, with an error in a change of 4.1% among films, against a bar of 3.5% and 19% for predicting no change", "least_change_taken_as_resolved": "7%"}, "dielectric constant κ": {"bar": "missed, with an error in a change of 37% (45% among films), against a bar of 15% and 90% for predicting no change", "least_change_taken_as_resolved": "57%"}, "Tauc gap": {"bar": "missed, with an error in a change of 23%, against a bar of 9% and 39% for predicting no change", "least_change_taken_as_resolved": "26%"}, "mean bond length": {"bar": "missed, with an error in a change of 2.7% among films, against a bar of 2% and 22% for predicting no change", "least_change_taken_as_resolved": "4%"}, "mean coordination number": {"bar": "missed, with an error in a change of 13% (15% among films), against a bar of 10% and 69% for predicting no change", "least_change_taken_as_resolved": "17%"}}}, "atoms_in_the_cell": {"Al": 16, "Hf": 7, "O": 66, "Te": 14}, "density_g_per_cm3": 5.367, "youngs_modulus_gpa": 92.181, "mean_coordination": 4.541, "mean_bond_length_angstrom": 1.922, "formation_energy_ev_per_atom": -2.455, "static_dielectric_constant": 13.179, "refractive_index": 1.94, "tauc_gap_ev": 4.065, "bulk_modulus_gpa": 57.687, "shear_modulus_gpa": 37.36, "electronic_dielectric_constant": 3.621, "hse06_gap_between_levels_at_gamma_ev": 3.501, "failures": [], "structure_from_the_learned_potential": {"cubic_cell_side_angstrom": 11.15, "positions_angstrom": {"Al": [[10.764, 1.707, 8.711], [4.527, 9.866, 2.535], [1.963, 11.094, 8.571], [8.96, 6.2, 5.234], [4.357, 2.853, 5.459], [4.064, 5.387, 3.769], [4.806, 0.922, 8.927], [2.681, 2.931, 8.393], [10.294, 9.964, 7.293], [4.64, 0.861, 0.993], [9.79, 6.97, 8.019], [7.155, 8.755, 7.951], [10.005, 4.002, 6.972], [1.427, 8.498, 6.859], [5.002, 9.404, 10.257], [3.084, 8.512, 4.515]], "Hf": [[7.648, 1.062, 2.345], [2.832, 0.884, 3.888], [9.252, 3.984, 2.493], [4.572, 10.459, 6.315], [8.307, 10.333, 10.41], [0.34, 4.636, 10.12], [5.398, 6.66, 6.124]], "O": [[10.231, 9.843, 0.533], [5.822, 8.595, 6.789], [9.759, 1.938, 1.887], [8.144, 2.463, 3.838], [6.011, 8.906, 3.187], [7.255, 6.446, 5.548], [8.623, 5.931, 2.215], [4.525, 6.245, 7.867], [7.852, 0.48, 0.529], [1.321, 2.017, 2.811], [8.334, 9.935, 7.201], [4.817, 0.125, 10.514], [3.385, 0.105, 1.968], [3.954, 1.075, 5.658], [2.288, 4.902, 4.215], [0.886, 2.959, 0.399], [10.136, 0.706, 7.386], [10.341, 1.243, 10.356], [7.347, 3.172, 1.517], [4.586, 2.612, 0.934], [7.464, 6.065, 10.997], [5.803, 0.408, 2.277], [7.782, 8.634, 0.554], [0.301, 3.729, 5.959], [9.145, 4.684, 4.391], [10.522, 6.232, 9.448], [3.672, 2.694, 3.807], [9.989, 9.744, 9.17], [10.738, 8.177, 7.161], [1.896, 4.403, 8.898], [10.434, 3.438, 8.59], [2.939, 3.337, 6.619], [8.413, 10.615, 3.315], [8.062, 0.793, 9.076], [1.294, 8.196, 4.918], [1.448, 1.028, 5.515], [10.445, 10.109, 5.418], [3.132, 8.933, 6.293], [5.933, 0.316, 7.683], [9.723, 5.713, 6.781], [1.45, 10.608, 10.245], [3.45, 5.956, 2.106], [4.731, 4.753, 5.359], [4.159, 7.059, 4.583], [5.031, 9.202, 0.899], [9.791, 7.484, 4.462], [1.384, 5.64, 0.408], [6.414, 10.787, 5.224], [3.049, 8.557, 2.687], [6.061, 2.439, 5.848], [1.426, 1.638, 8.595], [3.599, 11.087, 8.083], [3.586, 8.818, 9.309], [3.9, 10.141, 4.268], [1.896, 7.191, 7.982], [5.379, 7.475, 10.359], [6.631, 9.576, 9.451], [0.992, 10.063, 7.601], [0.041, 4.33, 2.739], [0.863, 10.821, 3.442], [4.224, 2.517, 8.99], [0.674, 7.262, 2.4], [9.792, 4.572, 0.362], [5.495, 4.661, 2.853], [8.512, 3.196, 6.563], [8.186, 7.468, 8.331]], "Te": [[7.814, 0.714, 7.218], [9.209, 6.411, 0.462], [7.317, 3.664, 5.128], [10.969, 0.688, 4.712], [2.293, 7.241, 1.374], [0.069, 1.199, 0.882], [11.011, 8.652, 3.68], [5.747, 4.088, 1.072], [0.229, 9.176, 10.356], [7.368, 9.41, 4.384], [1.718, 3.769, 2.174], [3.346, 6.921, 9.173], [1.819, 4.821, 6.068], [6.267, 7.53, 0.877]]}}, "structure_relaxed_by_dft": {"cubic_cell_side_angstrom": 11.186, "positions_angstrom": {"Al": [[10.804, 1.725, 8.731], [4.541, 9.884, 2.542], [1.964, 11.13, 8.581], [8.978, 6.218, 5.251], [4.37, 2.852, 5.473], [4.069, 5.411, 3.782], [4.813, 0.913, 8.951], [2.68, 2.935, 8.405], [10.332, 9.994, 7.316], [4.649, 0.859, 0.992], [9.82, 6.993, 8.039], [7.167, 8.773, 7.978], [10.044, 4.021, 6.995], [1.432, 8.522, 6.874], [5.018, 9.431, 10.29], [3.093, 8.544, 4.526]], "Hf": [[7.658, 1.086, 2.34], [2.843, 0.878, 3.902], [9.284, 4.008, 2.504], [4.588, 10.487, 6.339], [8.344, 10.331, 10.454], [0.349, 4.671, 10.159], [5.412, 6.677, 6.13]], "O": [[10.28, 9.869, 0.508], [5.843, 8.623, 6.802], [9.779, 1.962, 1.88], [8.155, 2.479, 3.855], [6.035, 8.959, 3.212], [7.277, 6.506, 5.553], [8.655, 5.948, 2.203], [4.555, 6.308, 7.893], [7.936, 0.449, 0.546], [1.326, 2.028, 2.835], [8.35, 9.968, 7.23], [4.827, 0.123, 10.547], [3.402, 0.106, 1.984], [3.963, 1.071, 5.675], [2.294, 4.893, 4.231], [0.879, 2.975, 0.418], [10.163, 0.697, 7.43], [10.389, 1.27, 10.384], [7.345, 3.186, 1.531], [4.614, 2.613, 0.932], [7.496, 6.101, 11.035], [5.828, 0.402, 2.257], [7.797, 8.671, 0.553], [0.314, 3.766, 5.987], [9.156, 4.709, 4.391], [10.566, 6.257, 9.464], [3.683, 2.683, 3.821], [10.037, 9.766, 9.195], [10.776, 8.202, 7.184], [1.901, 4.403, 8.931], [10.477, 3.455, 8.614], [2.935, 3.34, 6.628], [8.405, 10.693, 3.359], [8.082, 0.766, 9.121], [1.299, 8.236, 4.934], [1.448, 1.006, 5.528], [10.476, 10.145, 5.438], [3.145, 8.964, 6.307], [5.954, 0.309, 7.715], [9.736, 5.729, 6.802], [1.438, 10.651, 10.241], [3.441, 5.984, 2.129], [4.727, 4.771, 5.387], [4.159, 7.083, 4.604], [5.057, 9.231, 0.903], [9.853, 7.482, 4.489], [1.375, 5.678, 0.409], [6.427, 10.809, 5.252], [3.065, 8.586, 2.7], [6.078, 2.437, 5.852], [1.428, 1.64, 8.602], [3.608, 11.112, 8.103], [3.607, 8.843, 9.335], [3.912, 10.175, 4.28], [1.917, 7.23, 8.013], [5.399, 7.51, 10.395], [6.646, 9.603, 9.477], [0.999, 10.092, 7.61], [0.042, 4.338, 2.741], [0.857, 10.85, 3.453], [4.224, 2.506, 8.993], [0.699, 7.278, 2.444], [9.822, 4.596, 0.355], [5.476, 4.645, 2.868], [8.564, 3.187, 6.563], [8.224, 7.512, 8.367]], "Te": [[7.839, 0.69, 7.274], [9.237, 6.426, 0.458], [7.346, 3.651, 5.164], [11.01, 0.669, 4.717], [2.295, 7.267, 1.388], [0.049, 1.233, 0.876], [11.048, 8.654, 3.699], [5.748, 4.095, 1.096], [0.243, 9.209, 10.377], [7.388, 9.459, 4.401], [1.713, 3.767, 2.196], [3.365, 6.957, 9.194], [1.84, 4.828, 6.081], [6.292, 7.559, 0.864]]}}, "run_times": ["melt and quench on the learned potential PET-MAD-S 1.6 (with VASP's single points, to correct its pressure), 6 runs (98 to 103 atoms): 7,866 to 8,951 s each on 4 vCPUs (AMD EPYC).", "r²SCAN+rVV10 relaxation in VASP, 6 runs (98 to 103 atoms): 438 to 699 s each on 16 vCPUs (AMD EPYC).", "r²SCAN response to a field in VASP, 4 runs (98 to 103 atoms): 1,277 to 3,843 s each on 16 vCPUs (AMD EPYC).", "r²SCAN+rVV10 force constants in VASP, 4 runs (98 to 103 atoms): 523 to 753 s each on 16 vCPUs (AMD EPYC).", "r²SCAN+rVV10 elastic constants in VASP, 6 runs (98 to 103 atoms): 834 to 1,825 s each on 16 vCPUs (AMD EPYC).", "HSE06 levels in VASP, 4 runs (98 to 103 atoms): 174 to 244 s each on 16 vCPUs (AMD EPYC).", "r²SCAN optical spectrum in VASP, 4 runs (98 to 103 atoms): 506 to 830 s each on 16 vCPUs (AMD EPYC).", "r²SCAN response to a field in VASP (again, by damped steps, as the Born charges had missed their sum rule) (103 atoms): 2,700 s on 16 vCPUs (AMD EPYC).", "r²SCAN response to a field in VASP (again, by damped steps, as the Born charges had missed their sum rule), with no result: 2,657 s on 16 vCPUs (AMD EPYC)."]}